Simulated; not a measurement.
{"formula": "SrB4O7", "space_group": "Pmn2_1", "property": "second-order optical susceptibility", "method": {"name": "r²SCAN perturbation theory to third order, for the electrons at low frequency with the ions held", "program": "The DFT code, with our own scripts for the figures over directions", "known_error": "In our tests on 17 crystals with gaps over 1.5 eV in r²SCAN, a main entry was typically 15% from the one measured with infrared light and at worst 3 times it, in NaNO₂, and small entries were far rougher."}, "notes": ["The response has local fields but no excitons, and keeps r²SCAN's own gap, which is about 8.0 eV on its k-mesh, though a mesh can miss the band edges.", "d is half of χ⁽²⁾, in Voigt's notation with x, y and z along a, b and c. Symmetry, and Kleinman's at low frequency, gives the entries that aren't listed, and all change sign in the inverted crystal.", "A powder's d is Kurtz and Perry's root mean square over orientations, which ignores phase matching. The largest d is a size, without its sign.", "Miller's ratio is the powder's d over the cube of the mean linear susceptibility.", "The remaining notes are on the crystal's structure and ground state.", "The gap in r²SCAN is typically 20 to 30% too narrow, by our tests."], "values": {"powder_d_pm_per_V": 0.86, "largest_d_with_pump_and_harmonic_polarised_alike_pm_per_V": 1.59, "light_polarised_for_that_d": "along c", "d_pm_per_V": {"d33": -1.59, "d31": 0.9, "d32": 0.63}, "refractive_indices_for_light_polarised": {"along a": 1.739, "along b": 1.741, "along c": 1.743}, "miller_ratio_pm_per_V": 0.102}, "measured": ["Measured: refractive index 1.7377 (at 589 nm, greatest principal value).", "Measured: refractive index 1.734 (at 589 nm, least principal value).", "Measured: refractive index 1.7353 (at 589 nm, middle principal value)."], "structure": {"cell": {"a": 10.719, "b": 4.429, "c": 4.238}, "sites": [["Sr", "2a", 0, 0.2117, 0], ["B", "4b", 0.1217, 0.674, 0.4707], ["B", "4b", 0.249, 0.8218, 0.9954], ["O", "2a", 0, 0.7722, 0.5766], ["O", "4b", 0.1355, 0.7266, 0.1346], ["O", "4b", 0.1414, 0.357, 0.5421], ["O", "4b", 0.2223, 0.868, 0.6383]], "relaxed_in": "r²SCAN", "starting_structure": "a measured one from the Crystallography Open Database"}, "ground_state": {"method": "r²SCAN", "program": "dft", "energy_above_hull_meV_per_atom": 0, "magnetic_order": "none"}, "run_times": {"this_property": ["r²SCAN DFPT Raman tensors and χ⁽²⁾ with their ground state (24 atoms, 32 k-points, further k-points of its own for the field's response): 36 s on 16 vCPUs (AMD EPYC)."]}}